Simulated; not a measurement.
{"formula": "SrCa2", "space_group": "I4/mmm", "property": "a calculation that gave no result", "of": {"calculation": "the spins' linear response", "settings": {"transition": "Curie", "functional": "r2SCAN"}}, "method": {"name": "the spins' linear response, for the crystal as relaxed in r²SCAN", "program": "dft"}, "caution": "The crystal's structure or ground state is in some doubt; see the notes after the results.", "structure": {"cell": {"a": 4.075, "c": 17.132}, "sites": [["Sr", "2a", 0, 0, 0], ["Ca", "4e", 0, 0, 0.3277]], "relaxed_in": "r²SCAN", "starting_structure": "a calculated one from the Alexandria database"}, "ground_state": {"method": "r²SCAN", "program": "dft", "energy_above_hull_meV_per_atom": 22, "magnetic_order": "ferromagnetic", "kind_of_order_is_decided_in_this_method": false}, "notes_on_the_results": {"notes": ["The calculation in r²SCAN gave no ordering temperature. The response couldn't be completed, as happens where a moment dies on the finer mesh or the state is unstable, so there are no values.", "The remaining notes are on the crystal's structure and ground state.", "The magnetic order is undecided, since the lowest states are too close to rank with confidence. DFT often gives a metal weak moments that the real one lacks, so this one's may not be real."]}, "run_times": {"this_calculation": ["r²SCAN single point (3 atoms, 100 k-points, spin-polarised, light settings): 8 s on 4 vCPUs (Intel Xeon).", "r²SCAN single point with exchange couplings, stopped by an error (3 atoms, 576 k-points, spin-polarised): 2.1 min on 16 vCPUs (Intel Xeon).", "Together these used 34 vCPU-minutes."]}}